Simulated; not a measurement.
{"formula": "NiGe", "space_group": "Pnma", "property": "a calculation that gave no result", "of": {"calculation": "a search for hops in a learned potential", "settings": {"ion": "Ge", "by": "vacancy"}}, "method": {"name": "a search for hops in a learned potential, for the crystal as relaxed in r²SCAN", "program": "UPET 0.3.1, and the DFT code"}, "structure": {"cell": {"a": 5.317, "b": 3.443, "c": 5.807}, "sites": [["Ni", "4c", 0.0049, 0.25, 0.1924], ["Ge", "4c", 0.1906, 0.25, 0.5857]], "relaxed_in": "r²SCAN", "starting_structure": "a measured one from the Crystallography Open Database"}, "ground_state": {"method": "r²SCAN", "program": "dft", "energy_above_hull_meV_per_atom": 0, "magnetic_order": "none"}, "notes_on_the_results": {"notes": ["No barrier is given for Ge by vacancies, since the lowest path that was found between Ge's own sites needs a hop of 2.84 Å, while Ni's lie 2.32 Å from them, so that a cycle of jumps through those, which isn't tried, may be lower. So DFT had no sound path to calculate. The search ran in the learned potential PET-MAD, in a supercell of 64 atoms that repeats every 10.5 Å, with the crystal's lattice held. The vacancy and its saddles were then relaxed again in a cell of 256 atoms (15.8 Å), whose energies are given. Energies are counted from the vacancy's lowest form. The lowest hops are one of 2.84 Å, with its saddle at 1.17 eV; one of 3.44 Å along b, at 1.36 eV; one of 3.43 Å, at 1.48 eV; one of 3.27 Å in the ac plane, at 1.63 eV. Of 6 candidate hops, 4 were followed to a saddle. As the potential relaxes them, without DFT, the hops that it followed to a saddle cross the crystal along b at 1.17 eV, which fails a check and may be far off. That figure doesn't count as a value. Every barrier, place, length and energy here, but the perfect crystal's, comes from structures that the learned potential relaxed and DFT didn't. Within one search, any second potential only recalculates the energies, with no atom moved, and its figures aren't given here."]}, "run_times": {"this_calculation": ["The learned potential PET-MAD, relaxations and nudged elastic bands for a vacancy's hops (63 atoms, at least 4 paths, minima and saddles relaxed again with 255 atoms): 2.2 min on 16 vCPUs (Intel Xeon)."]}}